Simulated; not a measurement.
{"formula": "RbLaW2O8", "space_group": "C2/m", "property": "Seebeck coefficient against doping and temperature", "of": {"carriers": "electrons"}, "method": {"name": "Boltzmann equation at a constant relaxation time, on HSE06's bands with spin–orbit coupling, as our own script fitted them to its levels and r²SCAN's", "program": "The DFT code and BoltzTraP2 26.3.1", "known_error": "In our only tests with gaps over 1 eV in r²SCAN, on three oxides and TiCoSb, whose gaps reach 2.2 eV, it fell short of all 14 measured coefficients, typically by a third."}, "notes": ["BoltzTraP2 interpolated the bands from 49 k-points that symmetry leaves distinct, and misses further points near the edges by about 2 meV.", "Each mass is that of one parabolic band with as many electrons and the same conductivity or Seebeck coefficient.", "The values without an axis are for grains of all orientations side by side. In so low a symmetry the axes are the conductivity's principal ones, which are found anew at each doping and temperature.", "While one sign of carrier conducts, the coefficient depends on how the relaxation time changes with energy, and not on its length. The second set of values has scattering in proportion to the density of states, which in doped crystals missed measurements by more, nearly always falling short, and sometimes had the wrong sign.", "Doping only moves the Fermi level in the static crystal's bands, which is crude at 10²¹ per cm³. Phonon drag and polarons are left out, and whether the crystal can be so doped or so heated isn't calculated.", "The remaining notes are on the crystal's structure and ground state.", "In a wide-gap oxide of Ti, V, Nb, Ta, Mo or W, the gap in r²SCAN is typically 0 to 15% below the measured edge of absorption, by our tests."], "caution": "Some of these results are doubtful; see the notes after them.", "structure": {"cell": {"a": 10.39, "b": 10.941, "c": 7.682, "beta": 126.03}, "sites": [["Rb", "4i", 0.1853, 0, 0.5322], ["La", "4g", 0, 0.1973, 0], ["W", "4h", 0, 0.3369, 0.5], ["W", "4i", 0.3024, 0, 0.0672], ["O", "4i", 0.0836, 0, 0.9084], ["O", "4i", 0.4859, 0, 0.6547], ["O", "8j", 0.0438, 0.2389, 0.3571], ["O", "8j", 0.1667, 0.3745, 0.0519], ["O", "8j", 0.2154, 0.3743, 0.7307]], "relaxed_in": "r²SCAN", "starting_structure": "a measured one from the Crystallography Open Database"}, "values": {"net_doping_per_cm3": [1e+18, 1e+19, 1e+20, 1e+21], "seebeck_coefficient_microvolt_per_K": {"300 K": [-739, -541, -342, -133], "600 K": [-769, -570, -371, -168], "900 K": [-804, -606, -408, -210]}, "seebeck_coefficient_with_scattering_by_density_of_states_microvolt_per_K": {"300 K": [-740, -542, -344, -145], "600 K": [-796, -597, -399, -201], "900 K": [-830, -632, -433, -236]}, "seebeck_coefficient_by_axis_microvolt_per_K": {"best conducting": {"300 K": [-730, -531, -332, -122], "600 K": [-752, -554, -354, -147], "900 K": [-780, -581, -382, -182]}, "second": {"300 K": [-747, -549, -349, -139], "600 K": [-785, -587, -388, -188], "900 K": [-828, -630, -432, -236]}, "third": {"300 K": [-753, -555, -356, -149], "600 K": [-782, -583, -384, -182], "900 K": [-817, -618, -420, -222]}}, "conductivity_over_relaxation_time_1e18_per_ohm_m_s": {"300 K": [0.0019, 0.019, 0.19, 1.6], "600 K": [0.0011, 0.011, 0.11, 0.94], "900 K": [0.00082, 0.0082, 0.081, 0.74]}, "conductivity_over_relaxation_time_by_axis_1e18_per_ohm_m_s": {"best conducting": {"300 K": [0.003, 0.03, 0.29, 2.4], "600 K": [0.0016, 0.016, 0.15, 1.3], "900 K": [0.0011, 0.011, 0.1, 0.91]}, "second": {"300 K": [0.0014, 0.014, 0.14, 1.2], "600 K": [0.00089, 0.0089, 0.088, 0.79], "900 K": [0.00074, 0.0074, 0.073, 0.69]}, "third": {"300 K": [0.0013, 0.013, 0.13, 1.1], "600 K": [0.00084, 0.0084, 0.083, 0.75], "900 K": [0.00067, 0.0067, 0.066, 0.62]}}, "fermi_level_above_the_conduction_band_bottom_eV": {"300 K": [-0.19, -0.13, -0.07, 0.0], "600 K": [-0.41, -0.29, -0.17, -0.04], "900 K": [-0.64, -0.46, -0.28, -0.09]}, "conductivity_mass_in_electron_masses": {"300 K": [15, 15, 15, 18], "600 K": [26, 26, 26, 30], "900 K": [34, 34, 35, 38]}, "seebeck_mass_in_electron_masses": {"300 K": [6.7, 6.7, 6.6, 5.2], "600 K": [4.2, 4.2, 4.2, 3.6], "900 K": [3.7, 3.7, 3.7, 3.5]}, "highest_power_factor_over_relaxation_time_1e10_W_per_m_K2_s": {"300 K": 3.4, "600 K": 2.8, "900 K": 3.3}, "doping_at_that_power_factor_per_cm3": {"300 K": 5e+20, "600 K": 7e+20, "900 K": 1e+21}, "seebeck_coefficient_at_that_power_factor_microvolt_per_K": {"300 K": -198, "600 K": -199, "900 K": -210}, "gap_of_these_bands_eV": 5.16}, "ground_state": {"method": "r²SCAN", "program": "dft", "energy_above_hull_meV_per_atom": 0, "magnetic_order": "none"}, "notes_on_the_results": {"notes": ["The electrons are so heavy that they may hop rather than move in bands, which the calculation assumes.", "The bands are r²SCAN's, corrected by a fit to HSE06's own levels at 36 k-points. Near the edges the fit misses a point that is left out of it by about 5 meV, on average.", "The bands have a gap of 5.16 eV, against a gap of 4.04 eV in r²SCAN with spin–orbit coupling. HSE06 places f bands only roughly, so these results would be unreliable if the narrow f bands of La lay near a band edge, which this calculation doesn't tell.", "Within 0.3 eV of their bottom, the conduction bands have minima at the zone-boundary point k = (0.5, 0.5, 0) (one valley), at Γ (one valley, 0.14 eV higher), at a point near k = (0.23, 0, −0.05) (2 valleys, 0.27 eV higher) and at a point near k = (0, 0.3, 0.5) (2 valleys, 0.28 eV higher). Here k is in the reciprocal axes of the conventional cell. Valleys with a barrier of under 15 meV between them count as one.", "The highest power factor is sought among the dopings of 10¹⁷ to 10²¹ per cm³ that give the coefficient the carriers' own sign, and leave the Fermi level within 0.5 eV of the gap. At 900 K it is still rising at one of those limits."]}, "run_times": {"this_property": ["r²SCAN+SOC single point with band energies, 3 runs (24 atoms, 3×3×3 k-mesh): from 14 s (bands at 6 k-points) to 87 s (bands at 37 k-points) on 16 vCPUs, summing to 2.5 min.", "Gaussian-process model of a hybrid's correction to the bands, 3 runs: 1 to 2 s each on 4 vCPUs (AMD EPYC), summing to 4 s.", "HSE06+SOC single point with band energies, 3 runs (24 atoms, 12 k-points, light settings): from 2.6 min (bands at 9 k-points) to 3.5 min (bands at 12 k-points) on 32 vCPUs (Intel Xeon), summing to 9.3 min.", "BoltzTraP2, band interpolation and Boltzmann transport (24 atoms, 27 bands, 49 irreducible k-points): 8 s on 4 vCPUs (AMD EPYC).", "BoltzTraP2, band interpolation and search for valleys (24 atoms, 27 bands, 49 irreducible k-points): 3 s on 4 vCPUs (AMD EPYC).", "Together these used 5.6 vCPU-hours."]}}